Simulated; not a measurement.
{"series": "A free film of ZrO2 with faces that come from the fluorite cube's {100}, 6 layers of cations thick, at its crystal's own lattice, with 1 × (O replaced by 2 F) on each face of the cell", "what_changes": "the phase and its face", "about": "These values are gathered from the members' own records, and the series may have further members that aren't given here. A pair of members is compared in the methods that have both. The methods disagree on it if two put it in opposite orders, each by more than any stated margin, and it's otherwise too close to tell if one is within that margin. Signs are counted likewise. A percentage is null where the mean size is within the margin. Agreement between methods doesn't show that they're right.", "quantities": [{"quantity": "the mean surface energy of its two faces, against free HF and H2O at 0 K, in J/m²", "methods_and_checks": ["Single points, in VASP unless another code is named, on r²SCAN+rVV10 structures that the learned potential PET-MAD searched, at 0 K with static nuclei. One-shot HSE06 is HSE06's energy and levels on r²SCAN+rVV10's orbitals, without self-consistency. It hasn't been checked against measurements. A search with twice the effort, from another seed, found a lower form, by over 0.02 J/m², in 3 of 34 films with an ending or moved ions that keep their phase. The largest gain was 0.09 J/m², or 8% of their mean surface energy. The records give the forms so found, but a film with no such start may have missed as much."], "members": [{"member": "antipolar orthorhombic (Pbca), (100)", "note": "The bare film that its change counts from is only metastable, 0.33 J/m² over one that has left the phase, in r²SCAN+rVV10.", "r²SCAN+rVV10": 0.525, "r²SCAN": 0.323, "PBEsol": 0.34, "LDA": 0.422, "one-shot HSE06": 0.308, "HSE06": 0.303}, {"member": "monoclinic (P2₁/c), (001)", "r²SCAN+rVV10": 0.079, "r²SCAN": -0.103, "PBEsol": -0.021, "LDA": 0.03, "one-shot HSE06": -0.097, "HSE06": -0.099}, {"member": "monoclinic (P2₁/c), (010)", "r²SCAN+rVV10": 0.316, "r²SCAN": 0.133, "PBEsol": 0.196, "LDA": 0.258, "one-shot HSE06": 0.148, "HSE06": 0.145}, {"member": "monoclinic (P2₁/c), (100)", "r²SCAN+rVV10": 0.493, "r²SCAN": 0.308, "PBEsol": 0.33, "LDA": 0.418, "one-shot HSE06": 0.304, "HSE06": 0.299}, {"member": "non-polar orthorhombic (Pbcn), (100)", "note": "ZrO2's free Pbcn crystal isn't quite a minimum in r²SCAN+rVV10. It was cut through a plane of cations, which left at least one face grooved or stepped, with its outer plane only partly filled. Its layers here are equal groups of cations in order of their heights as cut, and one may span two planes. It lies on another cut of the crystal than the one that breaks the fewest bonds, on which it ended higher or left its phase. Like films may lie on either cut, and a difference between them can be mainly due to that. The bare film that its change counts from lies on another cut of the crystal, so that change includes rearranging the film from one cut to the other. The bare film that its change counts from is only metastable, 0.59 J/m² over one that has left the phase, in r²SCAN+rVV10.", "r²SCAN+rVV10": 0.512, "r²SCAN": 0.317, "PBEsol": 0.273, "LDA": 0.392, "one-shot HSE06": 0.282, "HSE06": 0.273}, {"member": "polar orthorhombic (Pca2₁), (001)", "note": "It has left its phase, as it was cut, and its middle fits the monoclinic (P2₁/c) crystal."}, {"member": "polar orthorhombic (Pca2₁), (010)", "note": "The bare film that its change counts from is only metastable, 0.37 J/m² over one that has left the phase, in r²SCAN+rVV10.", "r²SCAN+rVV10": 0.499, "r²SCAN": 0.306, "PBEsol": 0.322, "LDA": 0.397, "one-shot HSE06": 0.298, "HSE06": 0.294}, {"member": "polar orthorhombic (Pca2₁), (100)", "note": "The bare film that its change counts from is only metastable, 0.03 J/m² over one that has left the phase, in r²SCAN+rVV10.", "r²SCAN+rVV10": 0.07, "r²SCAN": -0.126, "PBEsol": -0.047, "LDA": -0.008, "one-shot HSE06": -0.122, "HSE06": -0.125}, {"member": "tetragonal (P4₂/nmc), (001)", "note": "It has left its phase, as it was cut. The bare film that its change counts from is only metastable, 0.03 J/m² over one that has left the phase, in r²SCAN+rVV10."}, {"member": "tetragonal (P4₂/nmc), (110)", "note": "A film that we count as having left this phase is 0.61 J/m² lower in r²SCAN+rVV10. Any faces with which it leaves its phase are passed over, so its faces needn't be those that it has at other thicknesses. The bare film that its change counts from is only metastable, 0.54 J/m² over one that has left the phase, in r²SCAN+rVV10.", "r²SCAN+rVV10": 0.478, "r²SCAN": 0.272, "PBEsol": 0.333, "LDA": 0.417, "one-shot HSE06": 0.273, "HSE06": 0.269}], "agreement": {"margin": 0.02, "all methods": {"on_each_member's_sign": {"agree": 6, "disagree": 2}, "on_each_pair's_order": {"agree": 17, "disagree": 1, "too_close_to_tell": 10}}, "r²SCAN against r²SCAN+rVV10": {"on_each_member's_sign": {"agree": 6, "disagree": 2}, "on_each_pair's_order": {"agree": 20, "disagree": 0, "too_close_to_tell": 8}, "mean_difference": -0.193, "mean_absolute_difference_as_percent_of_the_mean_size": 51.9, "mean_absolute_difference_in_changes_between_members_as_percent_of_their_mean_size": 5.0}, "PBEsol against r²SCAN+rVV10": {"on_each_member's_sign": {"agree": 6, "disagree": 2}, "on_each_pair's_order": {"agree": 17, "disagree": 1, "too_close_to_tell": 10}, "mean_difference": -0.156, "mean_absolute_difference_as_percent_of_the_mean_size": 41.9, "mean_absolute_difference_in_changes_between_members_as_percent_of_their_mean_size": 25.4}, "LDA against r²SCAN+rVV10": {"on_each_member's_sign": {"agree": 7, "disagree": 0, "too_close_to_tell": 1}, "on_each_pair's_order": {"agree": 18, "disagree": 1, "too_close_to_tell": 9}, "mean_difference": -0.0808, "mean_absolute_difference_as_percent_of_the_mean_size": 21.7, "mean_absolute_difference_in_changes_between_members_as_percent_of_their_mean_size": 14.3}, "one-shot HSE06 against r²SCAN+rVV10": {"on_each_member's_sign": {"agree": 6, "disagree": 2}, "on_each_pair's_order": {"agree": 19, "disagree": 0, "too_close_to_tell": 9}, "mean_difference": -0.197, "mean_absolute_difference_as_percent_of_the_mean_size": 53.1, "mean_absolute_difference_in_changes_between_members_as_percent_of_their_mean_size": 11.8}, "HSE06 against r²SCAN+rVV10": {"on_each_member's_sign": {"agree": 6, "disagree": 2}, "on_each_pair's_order": {"agree": 19, "disagree": 0, "too_close_to_tell": 9}, "mean_difference": -0.202, "mean_absolute_difference_as_percent_of_the_mean_size": 54.3, "mean_absolute_difference_in_changes_between_members_as_percent_of_their_mean_size": 12.7}}}, {"quantity": "the film's energy over the compound's usual crystal, against free HF and H2O at 0 K, in meV per cation", "methods_and_checks": ["Single points, in VASP unless another code is named, on r²SCAN+rVV10 structures that the learned potential PET-MAD searched, at 0 K with static nuclei. One-shot HSE06 is HSE06's energy and levels on r²SCAN+rVV10's orbitals, without self-consistency. It hasn't been checked against measurements. A search with twice the effort, from another seed, found a lower form, by over 0.02 J/m², in 3 of 34 films with an ending or moved ions that keep their phase. The largest gain was 0.09 J/m², or 8% of their mean surface energy. The records give the forms so found, but a film with no such start may have missed as much."], "members": [{"member": "antipolar orthorhombic (Pbca), (100)", "note": "The bare film that its change counts from is only metastable, 0.33 J/m² over one that has left the phase, in r²SCAN+rVV10.", "r²SCAN+rVV10": 167.2, "r²SCAN": 129.7, "PBEsol": 135.8, "LDA": 143.8, "one-shot HSE06": 140.1, "HSE06": 139.4}, {"member": "monoclinic (P2₁/c), (001)", "r²SCAN+rVV10": 21.9, "r²SCAN": -28.8, "PBEsol": -5.7, "LDA": 8.2, "one-shot HSE06": -27.0, "HSE06": -27.6}, {"member": "monoclinic (P2₁/c), (010)", "r²SCAN+rVV10": 88.1, "r²SCAN": 37.1, "PBEsol": 54.7, "LDA": 72.0, "one-shot HSE06": 41.2, "HSE06": 40.4}, {"member": "monoclinic (P2₁/c), (100)", "r²SCAN+rVV10": 141.9, "r²SCAN": 88.8, "PBEsol": 95.1, "LDA": 120.5, "one-shot HSE06": 87.5, "HSE06": 86.2}, {"member": "non-polar orthorhombic (Pbcn), (100)", "note": "ZrO2's free Pbcn crystal isn't quite a minimum in r²SCAN+rVV10. It was cut through a plane of cations, which left at least one face grooved or stepped, with its outer plane only partly filled. Its layers here are equal groups of cations in order of their heights as cut, and one may span two planes. It lies on another cut of the crystal than the one that breaks the fewest bonds, on which it ended higher or left its phase. Like films may lie on either cut, and a difference between them can be mainly due to that. The bare film that its change counts from lies on another cut of the crystal, so that change includes rearranging the film from one cut to the other. The bare film that its change counts from is only metastable, 0.59 J/m² over one that has left the phase, in r²SCAN+rVV10.", "r²SCAN+rVV10": 297.6, "r²SCAN": 221.8, "PBEsol": 242.3, "LDA": 316.9, "one-shot HSE06": 193.9, "HSE06": 194.7}, {"member": "polar orthorhombic (Pca2₁), (001)", "note": "It has left its phase, as it was cut, and its middle fits the monoclinic (P2₁/c) crystal.", "r²SCAN+rVV10": 26.1, "r²SCAN": -23.4, "PBEsol": -2.5, "LDA": 9.1, "one-shot HSE06": -21.0, "HSE06": -21.6}, {"member": "polar orthorhombic (Pca2₁), (010)", "note": "The bare film that its change counts from is only metastable, 0.37 J/m² over one that has left the phase, in r²SCAN+rVV10.", "r²SCAN+rVV10": 173.9, "r²SCAN": 135.4, "PBEsol": 142.0, "LDA": 151.0, "one-shot HSE06": 145.6, "HSE06": 144.6}, {"member": "polar orthorhombic (Pca2₁), (100)", "note": "The bare film that its change counts from is only metastable, 0.03 J/m² over one that has left the phase, in r²SCAN+rVV10.", "r²SCAN+rVV10": 53.4, "r²SCAN": 16.3, "PBEsol": 39.6, "LDA": 37.9, "one-shot HSE06": 29.6, "HSE06": 29.2}, {"member": "tetragonal (P4₂/nmc), (001)", "note": "It has left its phase, as it was cut. The bare film that its change counts from is only metastable, 0.03 J/m² over one that has left the phase, in r²SCAN+rVV10.", "r²SCAN+rVV10": 43.6, "r²SCAN": -2.7, "PBEsol": 9.3, "LDA": 3.7, "one-shot HSE06": -9.8, "HSE06": -10.5}, {"member": "tetragonal (P4₂/nmc), (110)", "note": "A film that we count as having left this phase is 0.61 J/m² lower in r²SCAN+rVV10. Any faces with which it leaves its phase are passed over, so its faces needn't be those that it has at other thicknesses. The bare film that its change counts from is only metastable, 0.54 J/m² over one that has left the phase, in r²SCAN+rVV10.", "r²SCAN+rVV10": 192.5, "r²SCAN": 154.7, "PBEsol": 170.2, "LDA": 169.4, "one-shot HSE06": 171.7, "HSE06": 169.3}], "agreement": {"margin": 3.0, "all methods": {"on_each_member's_sign": {"agree": 7, "disagree": 3}, "on_each_pair's_order": {"agree": 42, "disagree": 2, "too_close_to_tell": 1}}, "r²SCAN against r²SCAN+rVV10": {"on_each_member's_sign": {"agree": 7, "disagree": 2, "too_close_to_tell": 1}, "on_each_pair's_order": {"agree": 45, "disagree": 0}, "mean_difference": -47.7, "mean_absolute_difference_as_percent_of_the_mean_size": 39.6, "mean_absolute_difference_in_changes_between_members_as_percent_of_their_mean_size": 12.0}, "PBEsol against r²SCAN+rVV10": {"on_each_member's_sign": {"agree": 8, "disagree": 1, "too_close_to_tell": 1}, "on_each_pair's_order": {"agree": 45, "disagree": 0}, "mean_difference": -32.5, "mean_absolute_difference_as_percent_of_the_mean_size": 27.0, "mean_absolute_difference_in_changes_between_members_as_percent_of_their_mean_size": 12.6}, "LDA against r²SCAN+rVV10": {"on_each_member's_sign": {"agree": 10, "disagree": 0}, "on_each_pair's_order": {"agree": 42, "disagree": 2, "too_close_to_tell": 1}, "mean_difference": -17.4, "mean_absolute_difference_as_percent_of_the_mean_size": 17.6, "mean_absolute_difference_in_changes_between_members_as_percent_of_their_mean_size": 14.1}, "one-shot HSE06 against r²SCAN+rVV10": {"on_each_member's_sign": {"agree": 7, "disagree": 3}, "on_each_pair's_order": {"agree": 45, "disagree": 0}, "mean_difference": -45.4, "mean_absolute_difference_as_percent_of_the_mean_size": 37.7, "mean_absolute_difference_in_changes_between_members_as_percent_of_their_mean_size": 24.6}, "HSE06 against r²SCAN+rVV10": {"on_each_member's_sign": {"agree": 7, "disagree": 3}, "on_each_pair's_order": {"agree": 45, "disagree": 0}, "mean_difference": -46.2, "mean_absolute_difference_as_percent_of_the_mean_size": 38.3, "mean_absolute_difference_in_changes_between_members_as_percent_of_their_mean_size": 24.1}}}, {"quantity": "the film's gap, in eV", "methods_and_checks": ["Single points, in VASP unless another code is named, on r²SCAN+rVV10 structures that the learned potential PET-MAD searched, at 0 K with static nuclei. One-shot HSE06 is HSE06's energy and levels on r²SCAN+rVV10's orbitals, without self-consistency. The crystals' ionisation energies in HSE06, one-shot or self-consistent, against 9 from photoemission on oxides and GaN: 7% off on average (our mark is 10%), and 3 are too large in size; the changes between them are 71% off (mark 50%), and 24 of 27 go the right way. This missed our marks. A search with twice the effort, from another seed, found a lower form, by over 0.02 J/m², in 3 of 34 films with an ending or moved ions that keep their phase. The largest gain was 0.09 J/m², or 8% of their mean surface energy. The records give the forms so found, but a film with no such start may have missed as much. One-shot gaps are wider than self-consistent ones by 10% in TiO2, 32% in CeO2, and within 5% of them in our other compounds that had both."], "members": [{"member": "antipolar orthorhombic (Pbca), (100)", "note": "The bare film that its change counts from is only metastable, 0.33 J/m² over one that has left the phase, in r²SCAN+rVV10.", "r²SCAN+rVV10": 4.4, "one-shot HSE06": 5.63, "HSE06": 5.52}, {"member": "monoclinic (P2₁/c), (001)", "r²SCAN+rVV10": 4.11, "one-shot HSE06": 5.31, "HSE06": 5.2}, {"member": "monoclinic (P2₁/c), (010)", "r²SCAN+rVV10": 4.39, "one-shot HSE06": 5.57, "HSE06": 5.48}, {"member": "monoclinic (P2₁/c), (100)", "r²SCAN+rVV10": 4.3, "one-shot HSE06": 5.48, "HSE06": 5.38}, {"member": "non-polar orthorhombic (Pbcn), (100)", "note": "ZrO2's free Pbcn crystal isn't quite a minimum in r²SCAN+rVV10. It was cut through a plane of cations, which left at least one face grooved or stepped, with its outer plane only partly filled. Its layers here are equal groups of cations in order of their heights as cut, and one may span two planes. It lies on another cut of the crystal than the one that breaks the fewest bonds, on which it ended higher or left its phase. Like films may lie on either cut, and a difference between them can be mainly due to that. The bare film that its change counts from lies on another cut of the crystal, so that change includes rearranging the film from one cut to the other. The bare film that its change counts from is only metastable, 0.59 J/m² over one that has left the phase, in r²SCAN+rVV10.", "r²SCAN+rVV10": 4.67, "one-shot HSE06": 5.91, "HSE06": 5.81}, {"member": "polar orthorhombic (Pca2₁), (001)", "note": "It has left its phase, as it was cut, and its middle fits the monoclinic (P2₁/c) crystal.", "r²SCAN+rVV10": 4.15, "one-shot HSE06": 5.34, "HSE06": 5.24}, {"member": "polar orthorhombic (Pca2₁), (010)", "note": "The bare film that its change counts from is only metastable, 0.37 J/m² over one that has left the phase, in r²SCAN+rVV10.", "r²SCAN+rVV10": 4.46, "one-shot HSE06": 5.69, "HSE06": 5.6}, {"member": "polar orthorhombic (Pca2₁), (100)", "note": "The bare film that its change counts from is only metastable, 0.03 J/m² over one that has left the phase, in r²SCAN+rVV10.", "r²SCAN+rVV10": 4.59, "one-shot HSE06": 5.82, "HSE06": 5.72}, {"member": "tetragonal (P4₂/nmc), (001)", "note": "It has left its phase, as it was cut. The bare film that its change counts from is only metastable, 0.03 J/m² over one that has left the phase, in r²SCAN+rVV10.", "r²SCAN+rVV10": 4.46, "one-shot HSE06": 5.72, "HSE06": 5.6}, {"member": "tetragonal (P4₂/nmc), (110)", "note": "A film that we count as having left this phase is 0.61 J/m² lower in r²SCAN+rVV10. Any faces with which it leaves its phase are passed over, so its faces needn't be those that it has at other thicknesses. The bare film that its change counts from is only metastable, 0.54 J/m² over one that has left the phase, in r²SCAN+rVV10.", "r²SCAN+rVV10": 4.38, "one-shot HSE06": 5.61, "HSE06": 5.51}], "agreement": {"margin": 0.05, "all methods": {"on_each_member's_sign": {"agree": 10, "disagree": 0}, "on_each_pair's_order": {"agree": 40, "disagree": 0, "too_close_to_tell": 5}}, "one-shot HSE06 against r²SCAN+rVV10": {"on_each_member's_sign": {"agree": 10, "disagree": 0}, "on_each_pair's_order": {"agree": 40, "disagree": 0, "too_close_to_tell": 5}, "mean_difference": 1.22, "mean_absolute_difference_as_percent_of_the_mean_size": 27.7, "mean_absolute_difference_in_changes_between_members_as_percent_of_their_mean_size": 15.6}, "HSE06 against r²SCAN+rVV10": {"on_each_member's_sign": {"agree": 10, "disagree": 0}, "on_each_pair's_order": {"agree": 40, "disagree": 0, "too_close_to_tell": 5}, "mean_difference": 1.11, "mean_absolute_difference_as_percent_of_the_mean_size": 25.4, "mean_absolute_difference_in_changes_between_members_as_percent_of_their_mean_size": 13.8}}}, {"quantity": "the crystal's ionisation energy through the film's faces, as their mean, in eV", "methods_and_checks": ["Single points, in VASP unless another code is named, on r²SCAN+rVV10 structures that the learned potential PET-MAD searched, at 0 K with static nuclei. One-shot HSE06 is HSE06's energy and levels on r²SCAN+rVV10's orbitals, without self-consistency. The crystals' ionisation energies in HSE06, one-shot or self-consistent, against 9 from photoemission on oxides and GaN: 7% off on average (our mark is 10%), and 3 are too large in size; the changes between them are 71% off (mark 50%), and 24 of 27 go the right way. This missed our marks. A search with twice the effort, from another seed, found a lower form, by over 0.02 J/m², in 3 of 34 films with an ending or moved ions that keep their phase. The largest gain was 0.09 J/m², or 8% of their mean surface energy. The records give the forms so found, but a film with no such start may have missed as much. One-shot gaps are wider than self-consistent ones by 10% in TiO2, 32% in CeO2, and within 5% of them in our other compounds that had both."], "members": [{"member": "antipolar orthorhombic (Pbca), (100)", "note": "The bare film that its change counts from is only metastable, 0.33 J/m² over one that has left the phase, in r²SCAN+rVV10.", "r²SCAN+rVV10": 9.0, "one-shot HSE06": 9.75, "HSE06": 9.85}, {"member": "monoclinic (P2₁/c), (001)", "r²SCAN+rVV10": 7.71, "one-shot HSE06": 8.45, "HSE06": 8.45}, {"member": "monoclinic (P2₁/c), (010)", "r²SCAN+rVV10": 8.25, "one-shot HSE06": 8.98, "HSE06": 9.02}, {"member": "monoclinic (P2₁/c), (100)", "r²SCAN+rVV10": 8.96, "one-shot HSE06": 9.69, "HSE06": 9.77}, {"member": "non-polar orthorhombic (Pbcn), (100)", "note": "ZrO2's free Pbcn crystal isn't quite a minimum in r²SCAN+rVV10. It was cut through a plane of cations, which left at least one face grooved or stepped, with its outer plane only partly filled. Its layers here are equal groups of cations in order of their heights as cut, and one may span two planes. It lies on another cut of the crystal than the one that breaks the fewest bonds, on which it ended higher or left its phase. Like films may lie on either cut, and a difference between them can be mainly due to that. The bare film that its change counts from lies on another cut of the crystal, so that change includes rearranging the film from one cut to the other. The bare film that its change counts from is only metastable, 0.59 J/m² over one that has left the phase, in r²SCAN+rVV10.", "r²SCAN+rVV10": 8.68, "one-shot HSE06": 9.44, "HSE06": 9.51}, {"member": "polar orthorhombic (Pca2₁), (001)", "note": "It has left its phase, as it was cut, and its middle fits the monoclinic (P2₁/c) crystal."}, {"member": "polar orthorhombic (Pca2₁), (010)", "note": "The bare film that its change counts from is only metastable, 0.37 J/m² over one that has left the phase, in r²SCAN+rVV10.", "r²SCAN+rVV10": 8.86, "one-shot HSE06": 9.61, "HSE06": 9.7}, {"member": "polar orthorhombic (Pca2₁), (100)", "note": "The bare film that its change counts from is only metastable, 0.03 J/m² over one that has left the phase, in r²SCAN+rVV10.", "r²SCAN+rVV10": 8.19, "one-shot HSE06": 8.93, "HSE06": 8.98}, {"member": "tetragonal (P4₂/nmc), (001)", "note": "It has left its phase, as it was cut. The bare film that its change counts from is only metastable, 0.03 J/m² over one that has left the phase, in r²SCAN+rVV10."}, {"member": "tetragonal (P4₂/nmc), (110)", "note": "A film that we count as having left this phase is 0.61 J/m² lower in r²SCAN+rVV10. Any faces with which it leaves its phase are passed over, so its faces needn't be those that it has at other thicknesses. The bare film that its change counts from is only metastable, 0.54 J/m² over one that has left the phase, in r²SCAN+rVV10.", "r²SCAN+rVV10": 8.51, "one-shot HSE06": 9.23, "HSE06": 9.29}], "agreement": {"margin": 0.05, "all methods": {"on_each_member's_sign": {"agree": 8, "disagree": 0}, "on_each_pair's_order": {"agree": 26, "disagree": 0, "too_close_to_tell": 2}}, "one-shot HSE06 against r²SCAN+rVV10": {"on_each_member's_sign": {"agree": 8, "disagree": 0}, "on_each_pair's_order": {"agree": 26, "disagree": 0, "too_close_to_tell": 2}, "mean_difference": 0.74, "mean_absolute_difference_as_percent_of_the_mean_size": 8.7, "mean_absolute_difference_in_changes_between_members_as_percent_of_their_mean_size": 3.0}, "HSE06 against r²SCAN+rVV10": {"on_each_member's_sign": {"agree": 8, "disagree": 0}, "on_each_pair's_order": {"agree": 26, "disagree": 0, "too_close_to_tell": 2}, "mean_difference": 0.801, "mean_absolute_difference_as_percent_of_the_mean_size": 9.4, "mean_absolute_difference_in_changes_between_members_as_percent_of_their_mean_size": 8.7}}}, {"quantity": "the energy of the change from the bare film, against free HF and H2O at 0 K, in eV for each (O replaced by 2 F)", "methods_and_checks": ["Single points, in VASP unless another code is named, on r²SCAN+rVV10 structures that the learned potential PET-MAD searched, at 0 K with static nuclei. One-shot HSE06 is HSE06's energy and levels on r²SCAN+rVV10's orbitals, without self-consistency. It hasn't been checked against measurements. A search with twice the effort, from another seed, found a lower form, by over 0.02 J/m², in 3 of 34 films with an ending or moved ions that keep their phase. The largest gain was 0.09 J/m², or 8% of their mean surface energy. The records give the forms so found, but a film with no such start may have missed as much."], "members": [{"member": "antipolar orthorhombic (Pbca), (100)", "note": "The bare film that its change counts from is only metastable, 0.33 J/m² over one that has left the phase, in r²SCAN+rVV10.", "r²SCAN+rVV10": -2.661, "r²SCAN": -2.597, "PBEsol": -2.314, "LDA": -2.552, "one-shot HSE06": -2.418, "HSE06": -2.42}, {"member": "monoclinic (P2₁/c), (001)", "r²SCAN+rVV10": -2.927, "r²SCAN": -2.82, "PBEsol": -2.626, "LDA": -3.033, "one-shot HSE06": -2.635, "HSE06": -2.639}, {"member": "monoclinic (P2₁/c), (010)", "r²SCAN+rVV10": -2.151, "r²SCAN": -2.099, "PBEsol": -1.898, "LDA": -2.211, "one-shot HSE06": -1.919, "HSE06": -1.926}, {"member": "monoclinic (P2₁/c), (100)", "r²SCAN+rVV10": -2.521, "r²SCAN": -2.459, "PBEsol": -2.19, "LDA": -2.419, "one-shot HSE06": -2.286, "HSE06": -2.29}, {"member": "non-polar orthorhombic (Pbcn), (100)", "note": "ZrO2's free Pbcn crystal isn't quite a minimum in r²SCAN+rVV10. It was cut through a plane of cations, which left at least one face grooved or stepped, with its outer plane only partly filled. Its layers here are equal groups of cations in order of their heights as cut, and one may span two planes. It lies on another cut of the crystal than the one that breaks the fewest bonds, on which it ended higher or left its phase. Like films may lie on either cut, and a difference between them can be mainly due to that. The bare film that its change counts from lies on another cut of the crystal, so that change includes rearranging the film from one cut to the other. The bare film that its change counts from is only metastable, 0.59 J/m² over one that has left the phase, in r²SCAN+rVV10.", "r²SCAN+rVV10": -3.181, "r²SCAN": -3.149, "PBEsol": -2.935, "LDA": -3.164, "one-shot HSE06": -3.145, "HSE06": -3.141}, {"member": "polar orthorhombic (Pca2₁), (010)", "note": "The bare film that its change counts from is only metastable, 0.37 J/m² over one that has left the phase, in r²SCAN+rVV10.", "r²SCAN+rVV10": -2.668, "r²SCAN": -2.604, "PBEsol": -2.322, "LDA": -2.563, "one-shot HSE06": -2.426, "HSE06": -2.429}, {"member": "polar orthorhombic (Pca2₁), (100)", "note": "The bare film that its change counts from is only metastable, 0.03 J/m² over one that has left the phase, in r²SCAN+rVV10.", "r²SCAN+rVV10": -2.725, "r²SCAN": -2.619, "PBEsol": -2.416, "LDA": -2.804, "one-shot HSE06": -2.401, "HSE06": -2.407}, {"member": "tetragonal (P4₂/nmc), (001)", "note": "It has left its phase, as it was cut. The bare film that its change counts from is only metastable, 0.03 J/m² over one that has left the phase, in r²SCAN+rVV10.", "r²SCAN+rVV10": -2.764, "r²SCAN": -2.728, "PBEsol": -2.6, "LDA": -2.99, "one-shot HSE06": -2.686, "HSE06": -2.689}, {"member": "tetragonal (P4₂/nmc), (110)", "note": "A film that we count as having left this phase is 0.61 J/m² lower in r²SCAN+rVV10. Any faces with which it leaves its phase are passed over, so its faces needn't be those that it has at other thicknesses. The bare film that its change counts from is only metastable, 0.54 J/m² over one that has left the phase, in r²SCAN+rVV10.", "r²SCAN+rVV10": -2.739, "r²SCAN": -2.645, "PBEsol": -2.464, "LDA": -2.866, "one-shot HSE06": -2.497, "HSE06": -2.503}], "agreement": {"margin": 0.03, "all methods": {"on_each_member's_sign": {"agree": 9, "disagree": 0}, "on_each_pair's_order": {"agree": 30, "disagree": 1, "too_close_to_tell": 5}}, "r²SCAN against r²SCAN+rVV10": {"on_each_member's_sign": {"agree": 9, "disagree": 0}, "on_each_pair's_order": {"agree": 31, "disagree": 0, "too_close_to_tell": 5}, "mean_difference": 0.0686, "mean_absolute_difference_as_percent_of_the_mean_size": 2.5, "mean_absolute_difference_in_changes_between_members_as_percent_of_their_mean_size": 10.6}, "PBEsol against r²SCAN+rVV10": {"on_each_member's_sign": {"agree": 9, "disagree": 0}, "on_each_pair's_order": {"agree": 32, "disagree": 0, "too_close_to_tell": 4}, "mean_difference": 0.286, "mean_absolute_difference_as_percent_of_the_mean_size": 10.6, "mean_absolute_difference_in_changes_between_members_as_percent_of_their_mean_size": 21.8}, "LDA against r²SCAN+rVV10": {"on_each_member's_sign": {"agree": 9, "disagree": 0}, "on_each_pair's_order": {"agree": 33, "disagree": 0, "too_close_to_tell": 3}, "mean_difference": -0.0294, "mean_absolute_difference_as_percent_of_the_mean_size": 3.8, "mean_absolute_difference_in_changes_between_members_as_percent_of_their_mean_size": 45.4}, "one-shot HSE06 against r²SCAN+rVV10": {"on_each_member's_sign": {"agree": 9, "disagree": 0}, "on_each_pair's_order": {"agree": 30, "disagree": 1, "too_close_to_tell": 5}, "mean_difference": 0.214, "mean_absolute_difference_as_percent_of_the_mean_size": 7.9, "mean_absolute_difference_in_changes_between_members_as_percent_of_their_mean_size": 32.5}, "HSE06 against r²SCAN+rVV10": {"on_each_member's_sign": {"agree": 9, "disagree": 0}, "on_each_pair's_order": {"agree": 30, "disagree": 1, "too_close_to_tell": 5}, "mean_difference": 0.21, "mean_absolute_difference_as_percent_of_the_mean_size": 7.8, "mean_absolute_difference_in_changes_between_members_as_percent_of_their_mean_size": 31.9}}}, {"quantity": "the mean surface stress, in N/m", "methods_and_checks": ["Single points, in VASP unless another code is named, on r²SCAN+rVV10 structures that the learned potential PET-MAD searched, at 0 K with static nuclei. One-shot HSE06 is HSE06's energy and levels on r²SCAN+rVV10's orbitals, without self-consistency. It hasn't been checked against measurements. A search with twice the effort, from another seed, found a lower form, by over 0.02 J/m², in 3 of 34 films with an ending or moved ions that keep their phase. The largest gain was 0.09 J/m², or 8% of their mean surface energy. The records give the forms so found, but a film with no such start may have missed as much."], "members": [{"member": "antipolar orthorhombic (Pbca), (100)", "note": "The bare film that its change counts from is only metastable, 0.33 J/m² over one that has left the phase, in r²SCAN+rVV10.", "r²SCAN+rVV10": -0.4}, {"member": "monoclinic (P2₁/c), (001)", "r²SCAN+rVV10": 0.91}, {"member": "monoclinic (P2₁/c), (010)", "r²SCAN+rVV10": 0.98}, {"member": "monoclinic (P2₁/c), (100)", "r²SCAN+rVV10": 0.6}, {"member": "non-polar orthorhombic (Pbcn), (100)", "note": "ZrO2's free Pbcn crystal isn't quite a minimum in r²SCAN+rVV10. It was cut through a plane of cations, which left at least one face grooved or stepped, with its outer plane only partly filled. Its layers here are equal groups of cations in order of their heights as cut, and one may span two planes. It lies on another cut of the crystal than the one that breaks the fewest bonds, on which it ended higher or left its phase. Like films may lie on either cut, and a difference between them can be mainly due to that. The bare film that its change counts from lies on another cut of the crystal, so that change includes rearranging the film from one cut to the other. The bare film that its change counts from is only metastable, 0.59 J/m² over one that has left the phase, in r²SCAN+rVV10.", "r²SCAN+rVV10": 1.33}, {"member": "polar orthorhombic (Pca2₁), (001)", "note": "It has left its phase, as it was cut, and its middle fits the monoclinic (P2₁/c) crystal."}, {"member": "polar orthorhombic (Pca2₁), (010)", "note": "The bare film that its change counts from is only metastable, 0.37 J/m² over one that has left the phase, in r²SCAN+rVV10.", "r²SCAN+rVV10": -0.13}, {"member": "polar orthorhombic (Pca2₁), (100)", "note": "The bare film that its change counts from is only metastable, 0.03 J/m² over one that has left the phase, in r²SCAN+rVV10.", "r²SCAN+rVV10": -0.3}, {"member": "tetragonal (P4₂/nmc), (001)", "note": "It has left its phase, as it was cut. The bare film that its change counts from is only metastable, 0.03 J/m² over one that has left the phase, in r²SCAN+rVV10."}, {"member": "tetragonal (P4₂/nmc), (110)", "note": "A film that we count as having left this phase is 0.61 J/m² lower in r²SCAN+rVV10. Any faces with which it leaves its phase are passed over, so its faces needn't be those that it has at other thicknesses. The bare film that its change counts from is only metastable, 0.54 J/m² over one that has left the phase, in r²SCAN+rVV10.", "r²SCAN+rVV10": 1.52}]}, {"quantity": "the polar shift in the film's middle, as a percentage of the crystal's", "methods_and_checks": ["Single points, in VASP unless another code is named, on r²SCAN+rVV10 structures that the learned potential PET-MAD searched, at 0 K with static nuclei. One-shot HSE06 is HSE06's energy and levels on r²SCAN+rVV10's orbitals, without self-consistency. It hasn't been checked against measurements. A search with twice the effort, from another seed, found a lower form, by over 0.02 J/m², in 3 of 34 films with an ending or moved ions that keep their phase. The largest gain was 0.09 J/m², or 8% of their mean surface energy. The records give the forms so found, but a film with no such start may have missed as much."], "members": [{"member": "polar orthorhombic (Pca2₁), (001)", "note": "It has left its phase, as it was cut, and its middle fits the monoclinic (P2₁/c) crystal."}, {"member": "polar orthorhombic (Pca2₁), (010)", "note": "The bare film that its change counts from is only metastable, 0.37 J/m² over one that has left the phase, in r²SCAN+rVV10.", "r²SCAN+rVV10": 105.0}, {"member": "polar orthorhombic (Pca2₁), (100)", "note": "The bare film that its change counts from is only metastable, 0.03 J/m² over one that has left the phase, in r²SCAN+rVV10.", "r²SCAN+rVV10": 97.0}]}]}